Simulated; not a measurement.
{"fragment": "CH3C(C)C(CH)O", "formula": "C5H4O", "face": "Ru(0001)", "about": "Part of a network of reactions for the thermal atomic layer deposition of Ru on itself. The slab was cut from the crystal at rev-vdW-DF2's lattice (a = 2.711, c = 4.276 Å), and is 6.4 Å thick, with its lowest 50% of atoms held. In rev-vdW-DF2's tests of this slab with Cl, CO and an adatom, a finer k-mesh than the energies' moved an energy of adsorption by up to 0.01 eV (0.5%), a wider cell (where the site was the same) by 0.01 eV (0.6%), and more held layers by 0.07 eV (3.3%), where the percentages are of those energies' mean size.", "method": "Plane-wave PAW DFT. rev-vdW-DF2 made the structures and vibrations, from starts that learned potentials proposed, and r²SCAN+rVV10, optB88-vdW and RPBE are single points on those structures. optB88-vdW is close kin to rev-vdW-DF2, so their agreement shows little, and RPBE has no dispersion, so it binds large fragments too weakly. A star marks what is adsorbed. Each fragment is alone in its cell on a clean face, where a film that grows is crowded and rough. Energies are electronic, with no zero-point energy unless they say so. The slab is Ru64, with its lowest 32 atoms held, in a cell of 1.02 nm² by 25 Å, with a dipole correction. Its k-mesh is 2×2 shifted for structures and 3×3 shifted for energies, which are extrapolated from a Gaussian smearing of 0.2 eV. Each energy had a search for lower electronic states. rev-vdW-DF2's also tested for a magnet, and the other methods have spin only where it found one. Free molecules and solids were relaxed in rev-vdW-DF2 too, in cells and meshes of their own, and each method has one cutoff for them and the slab. Atoms count as bonded within 1.22 times the sum of their covalent radii plus 0.1 Å, and hollows of different stacking aren't told apart. Wavenumbers are with the slab held still, so by the reduced mass the stretch of a bond to one of its atoms is too low, by up to about half where that atom is much the lighter.", "search": "The learned potential PET-MAD relaxed 112 starts, which were made by docking it at random sites. It then tried 96 changes to the lowest. Another learned potential relaxed 144 more starts. DFT relaxed 3 of the proposed structures.", "known_errors": ["Against 9 binding energies of H, O and small molecules on Ru, Rh and Ir, derived from measurements, the mean absolute error was 0.33 eV (29% of the mean size) in rev-vdW-DF2, 0.49 (43%) in r²SCAN+rVV10, 0.33 (29%) in optB88-vdW and 0.29 (25%) in RPBE. In rev-vdW-DF2, all of them were too strong. RPBE's error is mostly that of NH₃ and two alkanes, which it binds too weakly or not at all. In rev-vdW-DF2, 7 differences between them of over 0.2 eV (0.61 on average) were 25% off, and 100% had the right sign. So rev-vdW-DF2 missed our pass mark (0.2 eV and 25%, with differences under 50% off and 85% right in sign). Trends between faces are barely tested. No measured case had a halogen, a precursor or a large ligand, or was on Mo or a compound.", "A random 75 early fragments were searched again, about three times as hard and from another seed. In rev-vdW-DF2 that found a state over 0.1 eV lower (3% of a mean formation energy) in 6 of them, by at most 0.8 eV. The larger ones among them had had about 50 to 65 starts on PET-MAD, where later ones have 112."], "first_starts_that_became_something_else_on_PET-MAD": {"CH3C(C)CCH* + O*": 6, "CH3CCC(CH)O*": 2, "CH3C(C)CHCO*": 2, "cyclo[C(CH3)C(O)CHC]*": 1, "others": 1}, "formation_energy_eV": {"reaction": "5 CH4(g) + H2O(g) → CH3C(C)C(CH)O* + 9 H2(g)", "rev-vdW-DF2": 4.47, "r²SCAN+rVV10": 5.02, "optB88-vdW": 4.56, "RPBE": 6.33, "range": "1.86 eV, 37% of their mean size (0.55 eV without RPBE)", "signs": "agree"}, "in_rev-vdW-DF2": {"bonded": "C to 3 Ru (×2); C to 1 Ru", "bonds_to_the_slab_Å": {"C1–Ru(s)": [1.98, 2.03, 2.09], "C2–Ru(s)": [2.33], "C8–Ru(s)": [2.08, 2.1, 2.28]}, "own_bonds_Å": {"C1–C2": 1.41, "C2–C3": 1.5, "C2–C7": 1.51, "C7–C8": 1.52, "C8–H9": 1.14, "C7–O10": 1.22}, "bader_charge_e": -0.98, "bader_charges_e": {"C1": -0.49, "C2": -0.08, "C3": 0.04, "C7": 0.98, "C8": -0.46, "O10": -1.08}, "work_function_eV": {"clean": 5.3, "with_it": 5.52}, "d_band_centre_of_the_bonded_atoms_when_clean_eV": -1.46, "largest_move_of_a_slab_atom_Å": 0.12, "wavenumbers_cm-1": "69 108 116 179 239 299 306 318 379 473 528 579 592 633 689 754 936 967 998 1110 1154 1340 1352 1405 1427 1633 2520 2930 2992 3021", "poses_and_their_eV_above_it_on_the_structures_mesh": [["C to 3 Ru (×2); C to 1 Ru", 0.0], ["C to 3 Ru (×2); C to 1 Ru (×2); O to 1 Ru", 0.19], ["C to 3 Ru; C to 1 Ru (×2); C to 2 Ru; O to 1 Ru", 0.28]], "structure_Å": "C1 0.00 0.00 1.29; C2 -0.35 0.97 2.26; C3 0.56 1.55 3.30; H4 1.61 1.51 2.97; H5 0.46 0.99 4.24; H6 0.29 2.59 3.51; C7 -1.83 0.93 2.57; C8 -2.62 0.19 1.51; H9 -3.53 -0.29 2.00; O10 -2.31 1.38 3.60; Ru(s) -1.44 -0.76 0.08; Ru(s) 1.38 -0.74 0.08; Ru(s) -0.06 1.69 0.06; Ru(s) -4.11 -0.71 0.04; Ru(s) -2.78 1.69 0.04"}, "run_times": ["a search for a fragment's poses with the learned potential PET-MAD (74 atoms): 541 s on 16 vCPUs (AMD EPYC).", "relaxations with a learned potential, and not DFT (74 atoms): 16 s on one shared H100.", "rev-vdW-DF2 relaxation of a slab, 4 runs (64 to 74 atoms): 29 to 93 s each on 16 vCPUs (AMD EPYC).", "rev-vdW-DF2 single point on a slab, with a search for lower electronic states, 3 runs (64 to 74 atoms): 18 to 319 s each on 16 vCPUs (AMD EPYC).", "r²SCAN+rVV10 single point on a slab, with a search for lower electronic states, 2 runs (64 to 74 atoms): 115 to 139 s each on 16 vCPUs (AMD EPYC).", "optB88-vdW single point on a slab, with a search for lower electronic states, 2 runs (64 to 74 atoms): 35 to 53 s each on 16 vCPUs (AMD EPYC).", "RPBE single point on a slab, with a search for lower electronic states, 2 runs (64 to 74 atoms): 31 to 36 s each on 16 vCPUs (AMD EPYC).", "rev-vdW-DF2 force constants of an adsorbate by finite differences in the DFT code, 2 runs (74 atoms): 393 s each on 16 vCPUs (AMD EPYC)."]}